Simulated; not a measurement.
{"formula": "CaZn2BiSb", "space_group": "P3m1", "property": "plasma frequency and Fermi velocity", "method": {"name": "r²SCAN+rVV10", "program": "The DFT code and BoltzTraP2 26.3.1", "known_error": "In our tests on 28 metals, its plasma frequencies missed the measured ones by 13% in the median and were mostly too high, most of all in the magnets Fe and FeSn, at 1.7 and 2.6 times the measured."}, "notes": ["BoltzTraP2 interpolated the bands from 1410 irreducible k-points. The sums over the Fermi surface are at 300 K, without spin–orbit coupling. The plasma frequency is Drude's, unscreened. All electrons are taken to have one mean free path λ, which isn't calculated. Correlations that make electrons heavier are left out."], "caution": "Some of these results are doubtful; see the notes after them.", "structure": {"cell": {"a": 4.481, "c": 7.468}, "sites": [["Ca", "1a", 0, 0, 0], ["Zn", "1b", "1/3", "2/3", 0.3602], ["Zn", "1c", "2/3", "1/3", 0.62], ["Bi", "1b", "1/3", "2/3", 0.7413], ["Sb", "1c", "2/3", "1/3", 0.2523]], "relaxed_in": "r²SCAN+rVV10", "starting_structure": "a calculated one from the Open Quantum Materials Database"}, "values": {"plasma_frequency_eV": 0.71, "rms_fermi_velocity_1e5_m_per_s": 4.5, "resistivity_times_mean_free_path_1e-16_ohm_m2": 499, "lowest_plasma_frequency_eV": 0.34, "highest_plasma_frequency_eV": 0.84, "resistivity_times_mean_free_path_along_best_axis_1e-16_ohm_m2": 381, "resistivity_times_mean_free_path_along_worst_axis_1e-16_ohm_m2": null}, "ground_state": {"method": "r²SCAN+rVV10", "program": "dft", "energy_above_hull_meV_per_atom": 42, "magnetic_order": "none"}, "notes_on_the_results": {"notes": ["The plasma frequency is 0.84 eV in the ab plane and 0.34 along c, with a root mean square of 0.71. On their own k-mesh, these sums have 0.025 states per eV and atom at the Fermi level.", "The resistivity times λ is 381 × 10⁻¹⁶ Ω m² in the ab plane and 1300 along c, with a harmonic mean of 499. A product of over 999 isn't given as a value, since it is only rough, and the k-mesh's noise can make it far too low.", "In this method it has few carriers, whose number rests on a slight overlap of the bands, so these figures are only rough."]}, "run_times": {"this_property": ["r²SCAN+rVV10 single point with band energies (5 atoms, 450 k-points, bands at 82 k-points): 18 s on 4 vCPUs (AMD EPYC).", "r²SCAN+rVV10 single point with band energies, 6 runs (5 atoms, 450 k-points): from 10 s (bands at 202 k-points) to 23 s (bands at 1,410 k-points) on 16 vCPUs (AMD EPYC), summing to 89 s.", "BoltzTraP2, band interpolation and Boltzmann transport, 4 runs (5 atoms, 4 bands): from 3 s (82 irreducible k-points) to 11 s (1,410 irreducible k-points) on 4 vCPUs (Intel Xeon), summing to 21 s.", "Together these used 26 vCPU-minutes."]}}